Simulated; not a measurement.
{"formula": "TaSn2", "space_group": "Fddd", "property": "Raman spectrum", "method": {"name": "harmonic modes at Γ, from force constants by perturbation theory in r²SCAN", "program": "The DFT code, with our own scripts for the modes and their symmetries", "known_error": "In our tests on 8 metals, half of 23 measured Raman lines were met within 2.1%, but three were 13 to 15% off."}, "notes": ["The lines' areas aren't calculated.", "The k-points can move a metal's low modes far: in our tests a denser mesh raised one by half in one metal, and made a large imaginary one real in another.", "The values leave out spin–orbit coupling.", "The remaining notes are on the crystal's structure and ground state.", "r²SCAN puts grey tin, the reference for Sn, about 0.1 eV per atom too far below white tin, the metal (against the real difference in Mehl et al., arXiv:2010.07168). So a metal's formation energy can be about 0.1 eV too high for each Sn atom, as our fit to measured intermetallics also finds, with a wide scatter. That changes its energy above the hull only where elemental Sn is a competing phase."], "caution": "Some of these results are doubtful; see the notes after them.", "structure": {"origin_choice": 2, "cell": {"a": 5.681, "b": 9.808, "c": 19.258}, "sites": [["Ta", "16g", 0.125, 0.125, 0.2525], ["Sn", "16f", 0.125, 0.2929, 0.125], ["Sn", "16g", 0.125, 0.125, 0.5437]], "relaxed_in": "r²SCAN", "starting_structure": "a measured one from the Crystallography Open Database"}, "values": {"lines_allowed_by_symmetry": 18, "strongest_line_cm-1": null, "strongest_line_percent_of_area": null, "strongest_line_efficiency_1e-9_per_cm_per_sr": null, "total_efficiency_1e-9_per_cm_per_sr": null, "lines": [{"frequency_cm-1": 67, "symmetry": "B3g", "kinetic_energy_and_motion": "Sn 100%"}, {"frequency_cm-1": 75, "symmetry": "B2g", "kinetic_energy_and_motion": "Sn 100%"}, {"frequency_cm-1": 86, "symmetry": "B1g", "kinetic_energy_and_motion": "Sn 100%"}, {"frequency_cm-1": 90, "symmetry": "B2g", "kinetic_energy_and_motion": "Sn 85%, Ta 15%"}, {"frequency_cm-1": 91, "symmetry": "B3g", "kinetic_energy_and_motion": "Sn 84%, Ta 16%"}, {"frequency_cm-1": 103, "symmetry": "Ag", "kinetic_energy_and_motion": "Sn 89%"}, {"frequency_cm-1": 108, "symmetry": "Ag", "kinetic_energy_and_motion": "Sn 100%"}, {"frequency_cm-1": 111, "symmetry": "B1g", "kinetic_energy_and_motion": "Sn 93%"}, {"frequency_cm-1": 123, "symmetry": "B1g", "kinetic_energy_and_motion": "Ta 80%, Sn 20%"}, {"frequency_cm-1": 135, "symmetry": "B3g", "kinetic_energy_and_motion": "Sn 55%, Ta 45%"}, {"frequency_cm-1": 140, "symmetry": "B2g", "kinetic_energy_and_motion": "Sn 70%, Ta 30%"}, {"frequency_cm-1": 148, "symmetry": "B3g", "kinetic_energy_and_motion": "Sn 87%"}, {"frequency_cm-1": 154, "symmetry": "Ag", "kinetic_energy_and_motion": "Ta 88%"}, {"frequency_cm-1": 168, "symmetry": "B2g", "kinetic_energy_and_motion": "Ta 86%"}, {"frequency_cm-1": 172, "symmetry": "B3g", "kinetic_energy_and_motion": "Ta 77%, Sn 23%"}, {"frequency_cm-1": 184, "symmetry": "B1g", "kinetic_energy_and_motion": "Sn 86%"}, {"frequency_cm-1": 185, "symmetry": "B2g", "kinetic_energy_and_motion": "Ta 69%, Sn 31%"}, {"frequency_cm-1": 202, "symmetry": "B3g", "kinetic_energy_and_motion": "Sn 52%, Ta 48%"}], "optical_modes_by_where_symmetry_allows_them": {"Raman": "3Ag + 4B1g + 5B2g + 6B3g", "infrared": "3B1u + 4B2u + 5B3u", "neither Raman nor infrared": "3Au"}}, "ground_state": {"method": "r²SCAN", "program": "dft", "energy_above_hull_meV_per_atom": 47, "magnetic_order": "none"}, "notes_on_the_results": {"notes": ["In r²SCAN the crystal has no gap, so any laser would be in resonance.", "A separate calculation of its harmonic spectrum, by frozen waves, found no imaginary mode at its own wavevectors."]}, "run_times": {"this_property": ["r²SCAN DFPT Γ-point phonons with their ground state (12 atoms, 324 k-points): 32 min on 16 vCPUs (Intel Xeon)."]}}